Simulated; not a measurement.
{"formula": "Y6GaTe5", "space_group": "C2/m", "property": "surface energy and work function", "of": {"face": "(1 0 -1)", "termination": "Y, with Y4GaTe5 at 0.21 Å beneath it as cut"}, "method": {"name": "r²SCAN+rVV10 on a slab", "program": "dft", "known_error": "In our r²SCAN tests, work functions were 0.2 eV too low on average and up to 0.7 (37 faces of 16 crystals), and five elements' mean surface energies within 21% of measurement; compounds' are untested."}, "notes": ["The surface stress is rough: in our test on one face of a metal, it went from 0.8 to 1.9 N/m with the mesh and the thickness.", "The cut breaks 8.9 Y–Te (3.07 to 3.27 Å) and 1.8 Y–Ga (2.85 Å) bonds per nm², for the two new faces together.", "The slab is bare and stoichiometric. A learned potential (PET-OMat) chose its cut and starting positions, from which r²SCAN+rVV10 relaxed it. A reconstruction may have been missed, and no other thickness was tried.", "The values leave out spin–orbit coupling."], "structure": {"cell": {"a": 7.507, "b": 12.948, "c": 7.498, "beta": 109.34}, "sites": [["Y", "4i", 0.2271, 0, 0.7612], ["Y", "8j", 0.2311, 0.1547, 0.2319], ["Ga", "2a", 0, 0, 0], ["Te", "2d", 0, 0.5, 0.5], ["Te", "4g", 0, 0.3355, 0], ["Te", "4h", 0, 0.1756, 0.5]], "relaxed_in": "r²SCAN+rVV10", "starting_structure": "a calculated one from the Alexandria database", "slab": {"atoms": 48, "thickness_A": 12.2, "surface_cell": {"a": 8.68, "b": 12.95, "gamma": 90.0}}}, "values": {"surface_energy_J_per_m2": 0.68, "work_function_eV": 3.19, "tensile_surface_stress_averaged_over_directions_N_per_m": 1.3, "outer_atoms_move_out_from_slab_middle_A": {"Y": -0.5}}, "ground_state": {"method": "r²SCAN+rVV10", "program": "dft", "energy_above_hull_meV_per_atom": 0, "magnetic_order": "none"}, "run_times": {"this_property": ["The learned potential PET-OMat, first guess at the structure, which DFT may not use (12 atoms): 10 s on 4 vCPUs (Intel Xeon).", "The learned potential PET-OMat, screening and relaxations of candidate slabs, 3 runs (at most 112 atoms): from 34 s (1 face) to 3.4 min (17 faces) on 16 vCPUs, summing to 4.8 min.", "r²SCAN+rVV10 relaxation in a fixed cell, 3 runs (cell with vacuum, 5 steps): from 19 s (24 atoms, 25 k-points) to 57 s (48 atoms, 12 k-points) on 16 vCPUs (AMD EPYC), summing to 2.1 min.", "r²SCAN+rVV10 single point, 6 runs: from 41 s (24 atoms, 64 k-points, cell with vacuum) to 84 s (48 atoms, 35 k-points, cell with vacuum) on 16 vCPUs (AMD EPYC), summing to 5.5 min.", "Together these used 3.3 vCPU-hours.", "These runs were for 3 cuts of its faces together."]}}